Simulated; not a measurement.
{"formula": "Nd2Ru2O7", "space_group": "Fd-3m", "property": "lattice thermal conductivity", "of": {"temperature_K": 600}, "method": {"name": "the phonons' Boltzmann equation with three-phonon, four-phonon and isotope scattering but none by spins, and wave-like tunnelling between branches, on forces from r²SCAN", "program": "Our DFT code, phono3py 4.13 and FourPhonon 1.3, with our own scripts for the force constants", "known_error": "Our test against measurement left out runs that failed such a check."}, "notes": ["The crystal is taken as perfectly ordered, and any mixing of its elements on one kind of site, as in a solid solution, would usually lower the conductivity, and greatly if their masses differ widely.", "Wavevectors q are in the reciprocal axes of the conventional cell.", "Our tests of these vibrations against measurement had no crystal with a partly filled 4f shell in the core.", "The remaining notes are on the crystal's structure and ground state.", "Nd is calculated as trivalent, with its 4f electrons held in the core, so their moment and levels are left out. Its PAW file is pslibrary's, regenerated with an added f projector that was set by agreement with VASP.", "r²SCAN can choose the wrong magnetic order, or give one to a crystal that really has none."], "caution": "Some of these results are doubtful; see the notes after them.", "structure": {"origin_choice": 2, "cell": {"a": 10.381}, "sites": [["Nd", "16c", 0, 0, 0], ["Ru", "16d", 0.5, 0.5, 0.5], ["O", "8a", 0.125, 0.125, 0.125], ["O", "48f", 0.4193, 0.125, 0.125]], "relaxed_in": "r²SCAN", "starting_structure": "a calculated one from the Materials Project"}, "values": {"conductivity_W_per_m_K": null}, "ground_state": {"method": "r²SCAN", "program": "our DFT code", "energy_above_hull_meV_per_atom": 3, "magnetic_order_without_4f_moments": "antiferromagnetic", "kind_of_order_is_decided_in_this_method": false}, "notes_on_the_results": {"notes": ["The conductivity isn't settled, since the fitted force constants miss the cubic forces by 29.2%, where the limit is 25%. That is a failure of the fit, which in a magnet or a metal can come of the electrons changing their state as the atoms move.", "The solution itself came to 2.44 W/(m K), as a mean over directions. That and the figures below may be far off, and count as no values. The force constants were fitted to the forces in 18 randomly displaced supercells, without the long-range forces of Born charges, for which the crystal's gap in r²SCAN is too narrow.", "The forces are those of the antiferromagnetic state that was calculated, at 0 K. Its spins then have less symmetry than the crystal, so the fit averages the force constants over their domains, and misses the harmonic forces by 5.5%. Heat that the spins carry is left out, and so is their scattering of phonons. That scattering would lower the lattice's part, above all where the spins are disordered. In our test at 300 K, MnF₂, MnO and MnTe, and NiO and Fe₂O₃ with a U, came out at 0.7 to 1.4 times their measured conductivities, but Cr₂O₃ at 3.4 times.", "The heat capacity is 3.06 MJ/(m³ K). In displacements as large as classical thermal motion's, the cubic forces are 21% of the harmonic ones. The strongest bonds set that figure, which says little of a loosely held atom. Over all the modes, most of which carry little heat, the phonons' widths are on average 5.5% of their frequencies. Four-phonon collisions make 16% of the scattering of those that carry the heat.", "Half of the heat is carried by phonons below 58 cm⁻¹, and nine tenths below 269, in a spectrum that reaches 643. Half is carried by free paths of over 14 nm, in modes that hold 0.44% of the heat capacity. Half is carried by phonons that are faster than 3.1 km/s, and half by those that live longer than 4.8 ps. These medians follow whichever modes still carry the heat, so more scattering can raise them.", "By frequency, in steps of 50 cm⁻¹ from zero, the shares of the heat are 42, 29, 5, 8, 5, 3, 1, 1, 1 and 1%, with 5% above 500. By branch, counted from the lowest at each wavevector, the first 6 carry 24, 21, 2, 3, 2 and 16%, and the other 60 together 32%.", "These are the 8 modes with the largest shares of the heat on this mesh of 343 wavevectors, each with its number of equivalent wavevectors, its frequency, speed and lifetime, and their joint share: branch 2 at q = (1/7, 1/7, 1/7), ×8, 26 cm⁻¹, 3.2 km/s, 33 ps, 11.3%; branch 1 at q = (1/7, 1/7, 1/7), ×8, 26 cm⁻¹, 3.2 km/s, 33 ps, 11.3%; branch 6 at q = (2/7, 0, 0), ×6, 58 cm⁻¹, 5.9 km/s, 12 ps, 10.0%; branch 1 at q = (2/7, 2/7, 0), ×12, 40 cm⁻¹, 2.7 km/s, 20 ps, 5.8%; branch 6 at q = (2/7, 2/7, 0), ×12, 81 cm⁻¹, 5.2 km/s, 3.8 ps, 4.0%; branch 7 at q = (3/7, 1/7, 1/7), ×24, 92 cm⁻¹, 4.5 km/s, 2.2 ps, 3.2%; branch 1 at q = (3/7, 1/7, 1/7), ×24, 49 cm⁻¹, 2.8 km/s, 4.9 ps, 2.8%; branch 2 at q = (3/7, 1/7, 1/7), ×24, 50 cm⁻¹, 2.7 km/s, 5.3 ps, 2.7%. The modes nearest Γ also stand for the longer waves that the mesh misses, so their shares, and those of the lowest frequencies, depend on the mesh. The four-phonon rates are sampled at random, so the lifetime and share of a mode that is scattered mostly that way can be far off.", "It would be 27% higher without four-phonon scattering, the same with one isotope of each element, and the same by relaxation times. Tunnelling between modes gives 24% of it, or 0.59 W/(m K), which is left out of the shares of the heat above. Our own correction for the longest sound waves, which phono3py's mesh samples poorly, gives 14% of the conductivity. In grains of 100 nm, whose walls scatter every phonon, it is 1.96 W/(m K), or 80% as much. That includes 0.59 W/(m K) of tunnelling, which was calculated again with the walls' scattering added to the modes' widths. Of the heat in those grains, tunnelling aside, half is carried below 77 cm⁻¹ and nine tenths below 329, and the lowest three branches carry 38%. Tunnelling isn't calculated again for the mean values without four-phonon scattering and with one isotope of each element, but is held at 0.59 W/(m K).", "By the fitted force constants, the lowest optical mode at Γ is 48 cm⁻¹, with 98% of its kinetic energy on Nd; and the lowest mode of the waves that double the cell, at L, is 53 cm⁻¹, moving the atoms mostly across the wavevector, with 99% of its kinetic energy on Nd. A mode can be low because its atoms are heavy, so these shares needn't show which atom is held most loosely.", "At 600 K its phonons are strongly damped. Heat then also shifts their frequencies, which is left out, and can change the value by a third or more. The 4f levels of Nd, which scatter phonons and hold heat in a real crystal, are left out.", "A separate calculation of its harmonic spectrum, by frozen waves, found no imaginary mode at its own wavevectors.", "The remaining notes are on the crystal's structure and ground state.", "The magnetic order is undecided, since the states that were compared may fill their orbitals differently.", "In its magnetic order, a distortion shifts atoms by up to 0.02 Å, which is averaged out in the structure that is given.", "Without a U, the gap in r²SCAN of a compound with moments on an open d shell can be several times too narrow.", "The ground state leaves out spin–orbit coupling, which is strong on Ru, and can change or remove the moments, and with them the order and any gap."]}, "run_times": {"this_property": ["Drawing of randomly displaced supercells: 2 s on 4 vCPUs (AMD EPYC).", "Our DFT code, r²SCAN single point, 21 runs (spin-polarised): from 4.7 min (132 atoms, 16 k-points) to 21 min (132 atoms, 48 k-points) on 16 vCPUs (AMD EPYC), summing to 4.0 h.", "Our DFT code, r²SCAN single point (220 atoms, 20 k-points, spin-polarised): 16 min on 32 vCPUs (AMD EPYC).", "phono3py and FourPhonon, phonon Boltzmann transport with three-phonon scattering and randomly sampled four-phonon processes, after a fit of force constants to given forces (22 atoms, 343 three-phonon q-points): 84 s on 16 vCPUs (AMD EPYC).", "Together these used 73 vCPU-hours."]}}